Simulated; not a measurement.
{"formula": "Cs2NbSCl5", "space_group": "I4mm", "property": "spin–orbit splittings at the band edges", "method": {"name": "r²SCAN with spin–orbit coupling", "program": "dft", "known_error": "In our tests on 11 semiconductors with no atom heavier than tellurium, r²SCAN's split-off energies were typically 5% under the measured ones (in Carrier and Wei, arXiv:cond-mat/0403409), while its gaps are usually too narrow, and its spin splittings have had only one test against measurement (Sakano et al., arXiv:1205.3005)."}, "notes": ["The bands, and so the gap, were made self-consistent with spin–orbit coupling, with no atom moved.", "Coordinates of k are in the reciprocal axes of the conventional cell.", "The remaining notes are on the crystal's structure and ground state.", "The gap of a halide in r²SCAN+rVV10 is typically 25 to 35% too narrow, by our tests."], "structure": {"cell": {"a": 7.179, "c": 10.374}, "sites": [["Cs", "4b", 0, 0.5, 0], ["Nb", "2a", 0, 0, 0.2287], ["S", "2a", 0, 0, 0.0172], ["Cl", "2a", 0, 0, 0.4798], ["Cl", "8c", 0.2371, 0.2371, 0.2525]], "relaxed_in": "r²SCAN+rVV10", "starting_structure": "a calculated one from the Alexandria database"}, "values": {"r²SCAN_gap_without_the_coupling_eV": 2.18, "r²SCAN_gap_with_the_coupling_eV": 2.16, "valence_top_at": "Γ", "conduction_bottom_at": "zone-boundary point k = (0, 0, 1)", "valence_spin_splitting_meV": 0, "valence_spin_splitting_coefficient_α_eV_Å": "under 0.05", "conduction_spin_splitting_meV": 0, "conduction_spin_splitting_coefficient_α_eV_Å": "under 0.05"}, "ground_state": {"method": "r²SCAN+rVV10", "program": "dft", "energy_above_hull_meV_per_atom": 0, "magnetic_order": "none"}, "notes_on_the_results": {"notes": ["Without the coupling, neither edge is a threefold level that lies clear of the other bands, so no split-off energy is given.", "Spins at the valence edge: the band's two branches lie within 1 meV of each other. Near Γ they have no splitting that is linear in k, or one with a coefficient under 0.05 eV Å.", "Spins at the conduction edge: the band's two branches lie within 1 meV of each other. Near the zone-boundary point k = (0, 0, 1) they have no splitting that is linear in k, or one with a coefficient under 0.05 eV Å. The fit gives about 0.006, which is too small to be resolved here."]}, "run_times": {"this_property": ["r²SCAN single point, 2 runs (9 atoms): 9 s (75 k-points) and 14 s (144 k-points) on 4 vCPUs (Intel Xeon).", "r²SCAN single point with band energies, 2 runs (9 atoms, 75 k-points): 13 s (bands at 11 k-points) and 21 s (bands at 42 k-points) on 4 vCPUs (Intel Xeon).", "r²SCAN+SOC single point with band energies (9 atoms, 75 k-points, with a search for the band edges over many further k-points): 38 s on 16 vCPUs (Intel Xeon).", "Together these used 14 vCPU-minutes."]}}